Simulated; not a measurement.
{"step": "SiH2OC(CH3)(CHC(CH3)(O))* → SiHOC(CH3)(CHC(CH3)(O))* + H*", "face": "NiSi(111)", "about": "Part of a network of reactions for the thermal atomic layer deposition of NiSi on itself. The slab was cut from the crystal at rev-vdW-DF2's lattice (a = 5.156, b = 3.364, c = 5.600 Å), and is 8.2 Å thick, with its lowest 57% of atoms held and Ni and Si outermost. In rev-vdW-DF2 it had the lowest surface energy, by only 1 to 3%, of 39 endings of 9 low-index faces that aren't polar, each in its smallest cell, at chemical potentials midway between those of the film's equilibria with its two neighbouring solids. In rev-vdW-DF2's tests of this slab with Cl, CO and an adatom, a finer k-mesh than the energies' moved an energy of adsorption by up to 0.01 eV (0.8%), a wider cell (where the site was the same) by 0.009 eV (0.7%), and more held layers by 0.03 eV (2.3%), where the percentages are of those energies' mean size.", "method": "Plane-wave PAW DFT in our DFT code. rev-vdW-DF2 made the structures and vibrations, from starts that learned potentials proposed, and r²SCAN+rVV10, optB88-vdW and RPBE are single points on those structures. optB88-vdW is close kin to rev-vdW-DF2, so their agreement shows little, and RPBE has no dispersion, so it binds large fragments too weakly. A star marks what is adsorbed. Each fragment is alone in its cell on a clean face, where a film that grows is crowded and rough. Energies are electronic, with no zero-point energy unless they say so. The slab is Ni42Si48, with its lowest 51 atoms held, in a cell of 1.16 nm² by 25 Å, with a dipole correction. Its k-mesh is 2×2 shifted for structures and 3×3 shifted for energies, which are extrapolated from a Gaussian smearing of 0.2 eV. Each energy had a search for lower electronic states. rev-vdW-DF2's also tested for a magnet, and the other methods have spin only where it found one. Wavenumbers are with the slab held still, so by the reduced mass the stretch of a bond to one of its atoms is too low, by up to about half where that atom is much the lighter. Reactants and products are each at their lowest found, and apart, from runs that aren't among those timed here. Atoms count as bonded within 1.22 times the sum of their covalent radii plus 0.1 Å, and hollows of different stacking aren't told apart.", "search": "The learned potential PET-MAD began 18 scans and 40 guesses with the bonds half made, and refined the lowest, which it also tried at 24 other places. Another learned potential climbed from 32 copies of the lowest tops. DFT tried 3 of the lowest paths, and a lower one may exist. Moves between sites and conformers are taken to be faster than the step. One calculator jumped between all these structures, which is the likely cause of any warning on its trajectory's energy.", "known_errors": ["Against 15 barriers of small molecules on Ru, Rh, Ir and NiAl, derived from measurements (three are those of functionals that match molecular beams, one of them RPBE), the mean absolute error was 0.41 eV (46% of the mean size) in rev-vdW-DF2, 0.50 (55%) in r²SCAN+rVV10, 0.35 (39%) in optB88-vdW and 0.16 (18%) in RPBE. On average rev-vdW-DF2 put the 7 from the gas 0.56 eV (77%) too low, the 5 splittings on the surface 0.29 eV (31%) too low and the 3 recombinations 0.28 eV (22%) too high. In rev-vdW-DF2, 29 differences between them of over 0.2 eV (0.87 on average) were 58% off, and 86% had the right sign. So rev-vdW-DF2 missed our pass mark (0.2 eV and 25%, with differences under 50% off and 85% right in sign). RPBE met it. Trends between faces are barely tested. No measured case had a halogen, a precursor or a large ligand, or was on Mo or a silicide.", "A random 162 steps were searched again on PET-MAD alone, about three times as hard and from another seed. In rev-vdW-DF2 its top was over 0.1 eV lower (about 14% of a typical barrier) in 24, and that much higher in 11. Only 10 of the lower ones were converged saddles that lead to the products, and those were at most 0.5 eV lower.", "As a test of the program alone, VASP made r²SCAN+rVV10 single points on the same structures for 1099 steps of smaller fragments without spin. Its barriers differed from our DFT code's by a mean 0.004 eV (0.6% of their mean size), and by at most 0.03."], "outcome": "The top is a saddle that was converged on DFT's forces, with a negative curvature along its mode. DFT relaxations from its two sides gave the structures before and after it. Those could stop at 0.05 eV/Å, so either may be a shelf and no true minimum.", "top_above_the_reactants_eV": {"rev-vdW-DF2": 0.48, "r²SCAN+rVV10": 0.53, "optB88-vdW": 0.58, "RPBE": 0.38, "range": "0.20 eV, 41% of their mean size (0.10 eV without RPBE)"}, "reaction_energy_eV": {"rev-vdW-DF2": -0.32, "r²SCAN+rVV10": -0.32, "optB88-vdW": -0.41, "RPBE": -0.67, "range": "0.35 eV, 81% of their mean size (0.09 eV without RPBE)", "signs": "agree"}, "rates": {"about": "By transition-state theory, at kT/h over the highest in free energy of the top and the two sides, with no tunnelling, diffusion or count of equivalent paths. Where two fragments meet, a constant is per site, and is to be multiplied by both coverages. The adsorbate's atoms vibrate harmonically on a rigid slab, with imaginary modes and those under 50 cm⁻¹ raised to that, which understates the entropy of what is loosely bound.", "°C": [200, 300, 400], "forward": {"rev-vdW-DF2_zero_point_change_to_the_top_eV": -0.07, "rev-vdW-DF2_prefactor_over_the_top_at_300_°C_per_s": "4.4e+12", "log10_rate_constant_per_s": {"rev-vdW-DF2": [8.2, 9.0, 9.6], "r²SCAN+rVV10": [7.7, 8.6, 9.2], "optB88-vdW": [7.1, 8.1, 8.8], "RPBE": [9.3, 9.9, 10.3], "range": [2.2, 1.8, 1.5], "range_without_RPBE": [1.1, 0.9, 0.8]}}, "backward": {"rev-vdW-DF2_zero_point_change_to_the_top_eV": -0.06, "rev-vdW-DF2_prefactor_over_the_top_at_300_°C_per_s": "9.0e+11", "log10_rate_constant_per_s": {"rev-vdW-DF2": [4.0, 5.4, 6.4], "r²SCAN+rVV10": [3.5, 4.9, 6.0], "optB88-vdW": [1.9, 3.7, 4.9], "RPBE": [1.4, 3.2, 4.5], "range": [2.6, 2.2, 1.9], "range_without_RPBE": [2.1, 1.7, 1.5]}}}, "in_rev-vdW-DF2": {"apart": {"SiH2OC(CH3)(CHC(CH3)(O))*": "C to 1 Si (×3); O to 1 Ni and 1 Si; Si to 1 Ni", "SiHOC(CH3)(CHC(CH3)(O))*": "O to 1 Si; C to 1 Si; Si to 2 Si", "H*": "H to 1 Si"}, "along_the_path": {"before": {"eV_against_the_top_on_the_structures_mesh": -0.2, "parting_Si15–H16_Å": 1.69, "bonded": "C to 1 Si (×3); O to 1 Si; Si to 2 Ni and 2 Si; H to 1 Ni"}, "top": {"eV_against_the_top_on_the_structures_mesh": 0.0, "parting_Si15–H16_Å": 2.3, "bonded": "C to 1 Si (×3); O to 1 Si; Si to 2 Ni and 2 Si; H to 1 Ni"}, "after": {"eV_against_the_top_on_the_structures_mesh": -0.1, "parting_Si15–H16_Å": 2.91, "bonded": "C to 1 Si (×3); O to 1 Si; Si to 2 Ni and 2 Si; H to 1 Ni and 1 Si"}}, "at_the_top": {"bonds_to_the_slab_Å": {"C5–Si(s)": [1.99], "O6–Si(s)": [1.69], "C7–Si(s)": [1.99], "C9–Si(s)": [2.02], "Si15–Ni(s)": [2.25, 2.29], "Si15–Si(s)": [2.72, 2.78], "H16–Ni(s)": [1.54]}, "own_bonds_Å": {"C1–C5": 1.53, "C5–O6": 1.44, "C5–C7": 1.57, "C7–C9": 1.55, "C9–C10": 1.52, "C9–O14": 1.45, "O14–Si15": 1.66, "Si15–H17": 1.49}, "bader_charge_e": -2.19, "bader_charges_e": {"C1": 0.03, "C5": -0.09, "O6": -1.3, "C7": -0.54, "C9": -0.08, "C10": 0.02, "O14": -1.3, "Si15": 1.82}, "work_function_eV": {"clean": 4.92, "with_it": 4.61}, "d_band_centre_of_the_bonded_atoms_when_clean_eV": -1.96, "largest_move_of_a_slab_atom_Å": 0.55, "wavenumbers_cm-1": "567i 129 154 166 194 204 229 242 260 285 287 335 350 370 398 447 486 523 533 554 636 652 721 804 830 860 889 925 976 1013 1036 1053 1090 1104 1107 1224 1346 1348 1423 1426 1428 1437 1693 2146 2887 2919 2938 2981 2998 3014 3072", "structure_Å": "C1 0.00 0.00 2.99; H2 -0.76 0.16 3.77; H3 0.91 0.54 3.27; H4 0.22 -1.08 2.94; C5 -0.56 0.46 1.64; O6 -1.70 -0.40 1.42; C7 -1.05 1.94 1.61; H8 -1.77 2.06 2.44; C9 0.04 3.04 1.70; C10 -0.47 4.25 2.47; H11 -0.56 3.96 3.54; H12 0.23 5.10 2.41; H13 -1.46 4.57 2.12; O14 1.23 2.60 2.41; Si15 2.63 2.46 1.52; H16 2.84 4.74 1.31; H17 3.64 2.10 2.55; Si(s) 0.62 0.15 0.07; Si(s) -2.40 -0.61 -0.10; Si(s) -1.97 2.28 -0.13; Si(s) 0.65 3.39 -0.19; Ni(s) 2.34 1.56 -0.53; Si(s) 4.54 2.29 -0.41; Ni(s) 2.99 4.07 -0.07"}}, "run_times": ["a search for a fragment's poses with the learned potential PET-MAD (107 atoms): 1,219 s on 16 vCPUs (AMD EPYC).", "a search for a step's saddles with the learned potential PET-MAD (107 atoms): 1,083 s on 16 vCPUs (AMD EPYC).", "rev-vdW-DF2 search for a saddle and its ends in our DFT code, with the learned potential PET-MAD choosing the steps, 2 runs (107 atoms): 395 to 2,217 s each on 16 vCPUs (AMD EPYC).", "rev-vdW-DF2 relaxation of a slab in our DFT code (90 atoms): 40 s on 16 vCPUs (AMD EPYC).", "rev-vdW-DF2 single point on a slab in our DFT code, with a search for lower electronic states, 3 runs (90 to 107 atoms): 27 to 1,230 s each on 16 vCPUs (AMD EPYC, Intel Xeon).", "r²SCAN+rVV10 single point on a slab in our DFT code, with a search for lower electronic states, 2 runs (90 to 107 atoms): 126 to 205 s each on 16 vCPUs (AMD EPYC).", "optB88-vdW single point on a slab in our DFT code, with a search for lower electronic states, 2 runs (90 to 107 atoms): 44 to 175 s each on 16 vCPUs (AMD EPYC, Intel Xeon).", "RPBE single point on a slab in our DFT code, with a search for lower electronic states, 2 runs (90 to 107 atoms): 29 to 58 s each on 16 vCPUs (AMD EPYC).", "searches for saddles and their ends with a learned potential, and not DFT (107 atoms): 24 s on one shared H100.", "rev-vdW-DF2 force constants of an adsorbate by finite differences in our DFT code, 3 runs (107 atoms): 520 to 1,549 s each on 16 vCPUs (AMD EPYC, Intel Xeon)."]}